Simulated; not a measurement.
{"formula": "RhTa3S6", "space_group": "P6_322", "property": "electric field gradients and quadrupole couplings", "method": {"name": "r²SCAN", "program": "dft", "known_error": "In our tests on 74 crystals, 83 quadrupole couplings of various elements lay typically 10% from the measured ones, and within 25% four times in five, though small ones can be far off."}, "notes": ["The gradients are for atoms at rest. Vzz is the tensor's principal value of largest size. A coupling is the size of eQVzz/h, for the isotope's tabulated quadrupole moment Q (Stone, IAEA, INDC(NDS)-0833, 2021). A site's number counts its element's sites in the structure's order.", "Spin–orbit coupling is left out, which can move the gradients at and beside Ta. In our tests it moved some heavy elements' by next to nothing, and Bi's in Bi₂Se₃ by over half."], "caution": "Some of these results are doubtful; see the notes after them.", "values": {"sites": {"Rh": {"Vzz_1e21_V_per_m2": -0.41, "asymmetry": 0.0}, "Ta1": {"Vzz_1e21_V_per_m2": -2.75, "asymmetry": 0.0, "isotope": "181Ta", "quadrupole_coupling_size_MHz": 211, "highest_NQR_line_MHz": 45.2}, "Ta2": {"Vzz_1e21_V_per_m2": -5.43, "asymmetry": 0.0, "isotope": "181Ta", "quadrupole_coupling_size_MHz": 416, "highest_NQR_line_MHz": 89.2}, "S": {"Vzz_1e21_V_per_m2": 6.62, "asymmetry": 0.23, "Vzz_axis": "towards a neighbouring Rh", "isotope": "33S", "quadrupole_coupling_size_MHz": 11.1, "highest_NQR_line_MHz": 5.6}}}, "structure": {"cell": {"a": 5.756, "c": 12.072}, "sites": [["Rh", "2c", "1/3", "2/3", 0.25], ["Ta", "2a", 0, 0, 0], ["Ta", "4f", "1/3", "2/3", 0.5038], ["S", "12i", 0.0014, 0.3323, 0.8702]], "relaxed_in": "r²SCAN", "starting_structure": "a calculated one from the Materials Project"}, "ground_state": {"method": "r²SCAN", "program": "dft", "energy_above_hull_meV_per_atom": 0, "magnetic_order": "none"}, "notes_on_the_results": {"notes": ["By Löwdin's projections, S's p orbital along the axis of Vzz holds 1.41 electrons, and the two across it 1.53 each on average. These counts move charge from anions to cations, so they compare only between sites with like neighbours, and to about 0.03 electron. In our tests an imbalance of under 0.2 electron followed the gradient poorly.", "At Rh, Ta1 and Ta2, a coarser mesh of k-points may change the gradient by up to a quarter, or by 0.04 × 10²¹ V/m² where it is small."]}, "run_times": {"this_property": ["r²SCAN single point with electric field gradients, 2 runs (20 atoms): 13 s (324 k-points) and 21 s (726 k-points) on 16 vCPUs (AMD EPYC).", "r²SCAN single point (20 atoms, 324 k-points): 17 s on 16 vCPUs (AMD EPYC).", "Together these used 14 vCPU-minutes."]}}